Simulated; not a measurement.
{"layers_of": "EtCp", "formula": "C7H9", "series": "Only the coverage changes.", "abbreviations": {"EtCp": "ethylcyclopentadienyl, C7H9"}, "face": "Ni₂Al₃(10-11)", "about": "Part of a network of reactions for the thermal atomic layer deposition of Ni2Al3 on itself. The slab was cut from the crystal at rev-vdW-DF2's lattice (a = 4.023, c = 4.895 Å), and is 8.5 Å thick, with its lowest 56% of atoms held and Al outermost. In rev-vdW-DF2 it had the lowest surface energy of 27 endings of 9 low-index faces that aren't polar, each in its smallest cell, at chemical potentials midway between those of the film's equilibria with its two neighbouring solids. In rev-vdW-DF2's tests of this slab with Cl, CO and an adatom, a finer k-mesh than the energies' moved an energy of adsorption by up to 0.01 eV (0.9%), a wider cell (where the site was the same) by 0.01 eV (0.9%), and more held layers by 0.04 eV (2.9%), where the percentages are of those energies' mean size.", "method": "Plane-wave PAW DFT in our DFT code. rev-vdW-DF2 made the structures and vibrations, from starts that learned potentials proposed, and r²SCAN+rVV10, optB88-vdW and RPBE are single points on those structures. optB88-vdW is close kin to rev-vdW-DF2, so their agreement shows little. RPBE has no dispersion, so it binds large fragments too weakly, to the slab and to each other. A star marks what is adsorbed. Energies are electronic, with no zero-point energy unless they say so. PET-MAD ran with D3 dispersion. The slab is Al60Ni30, with its lowest 50 atoms held, in a cell of 1.21 nm² by 30 Å, with a dipole correction. Its k-mesh is 2×2 shifted for structures and 3×3 for energies, which are extrapolated from a Gaussian smearing of 0.2 eV. Each energy had a search for lower electronic states. rev-vdW-DF2's also tested for a magnet, and the other methods have spin only where it found one. Each layer is the lowest that was found with every copy whole and touching the slab, and with no atom of the slab over about 1.8 Å from its site. It has to repeat with the cell, so an order that doesn't fit is missed. Copies may not come within bonding distance, of about 1.25 single bonds, except by metal, Si or B atoms, or as bare P. Nothing here tests a layer against breaking up, or against a compound of the film. The cell holds only a few copies, and some counts can't pack evenly in it. So where the binding jumps, and by how much, depends on the cell as well as on the ligand. ", "known_errors": ["Against 9 binding energies of H, O and small molecules on Ru, Rh and Ir, derived from measurements, the mean absolute error was 0.33 eV (29% of the mean size) in rev-vdW-DF2, 0.49 (43%) in r²SCAN+rVV10, 0.33 (29%) in optB88-vdW and 0.29 (25%) in RPBE. In rev-vdW-DF2, all of them were too strong. RPBE's error is mostly that of NH₃ and two alkanes, which it binds too weakly or not at all. In rev-vdW-DF2, 7 differences between them of over 0.2 eV (0.61 on average) were 25% off, and 100% had the right sign. So rev-vdW-DF2 missed our pass mark (0.2 eV and 25%, with differences under 50% off and 85% right in sign). Trends between faces are barely tested. No measured case had a halogen, a precursor or a large ligand, or was on Mo or a compound.", "Against the 7 densest layers seen in vacuum on Ru and Rh, the mean absolute error was 0.10 of a layer (17% of the mean size) in rev-vdW-DF2, 0.14 (23%) in r²SCAN+rVV10, 0.10 (17%) in optB88-vdW and 0.08 (14%) in RPBE. Ours end where one more molecule binds by under 30 kT, partly at assumed temperatures, and Cl's and Br's were 56% and 31% too dense in rev-vdW-DF2, though slow sticking may limit the measured ones. Against 2 measured falls of binding with coverage on Ru, the mean absolute error was 0.18 eV (41% of the mean size) in rev-vdW-DF2, 0.15 (34%) in r²SCAN+rVV10, 0.18 (40%) in optB88-vdW and 0.07 (16%) in RPBE. So rev-vdW-DF2 met our pass mark (20% in the layers, and 0.2 eV and 50% in the falls). No measured case was of a large ligand, or on Mo or a compound.", "For 42 random fragments and faces, a search twice as long from another seed differed by 0.010 eV a copy on average over 216 counts (4% of their mean change with coverage), and 0.24 at worst, where no atom of the slab had moved by over 0.8 Å. Where one had, it was 0.037 eV a copy on average over 69 counts (11% of their mean change with coverage), and 0.23 at worst.", "In 54 random cases with no spin in the narrower cells, VASP's r²SCAN+rVV10 gave the changes in a copy's mean energy with coverage within 0.011 eV of this program's on average (2.4% of their mean size), and 0.05 eV at worst."], "search": "At each count the learned potential PET-MAD began 64 to 96 relaxations, of ordered and random arrangements and of changes to the lowest. Another learned potential also ranked the lowest, with short anneals. DFT relaxed up to 5 of each count, and a lower one may exist.", "reaction": "7 CH4(g) → (EtCp)* + 9.5 H2(g)", "how_to_read": "A further copy's energy is the mean for those added since the row before. Structures have z from the clean slab's highest atom, and leave out H. Distances between copies leave out H.", "clean_face_in_rev-vdW-DF2": {"sides_Å": [[11.72, 0.0], [-5.55, 10.32]], "repeats_of_its_smallest_cell": 5, "work_function_eV": 3.87, "highest_atoms_Å": "Ni -1.27 9.65 -1.27; Ni 0.83 1.39 -1.27; Ni 2.19 7.58 -1.27; Ni 5.64 5.52 -1.28; Ni 9.09 3.45 -1.27; Ni 6.43 2.92 -1.21; Ni 2.98 4.98 -1.21; Ni 9.88 0.86 -1.21; Ni -3.93 9.11 -1.21; Ni -0.48 7.05 -1.21; Al 5.34 1.11 0.00; Al 1.90 3.17 0.00; Al 3.25 9.36 0.00; Al 6.70 7.30 0.00; Al -1.56 5.23 0.00; Al 7.98 1.59 -0.06; Al 4.53 3.67 -0.06; Al 5.88 9.85 -0.06; Al -2.38 7.78 -0.06; Al 1.07 5.72 -0.06; Al 0.63 8.89 -0.01; Al 2.72 0.63 0.00; Al 4.08 6.82 0.00; Al 7.53 4.76 -0.01; Al -0.73 2.70 -0.01"}, "layers": [{"copies": 1, "per_nm²": 0.8, "each_further_copy_eV": {"rev-vdW-DF2": 5.29, "r²SCAN+rVV10": 6.18, "optB88-vdW": 5.18, "RPBE": 7.31, "range": "2.13 eV, 36% of their mean size (1.00 eV without RPBE)", "signs": "agree"}, "in_rev-vdW-DF2": {"copies_by_their_bonds": {"C to 1 Al (×3)": 1}, "bonds_to_the_slab_Å": {"C–Al": "2.04 to 2.09"}, "mean_bader_charge_e": -1.93, "work_function_eV": 3.69, "largest_move_of_a_slab_atom_Å": 0.36, "structure_Å": "C 0.17 5.95 3.53; C -0.01 4.47 3.21; C -1.32 4.08 2.59; C -2.44 4.86 2.46; C -3.64 4.07 2.06; C -3.14 2.59 2.03; C -1.59 2.70 2.14"}}, {"copies": 2, "per_nm²": 1.7, "each_further_copy_eV": {"rev-vdW-DF2": 5.54, "r²SCAN+rVV10": 6.49, "optB88-vdW": 5.4, "RPBE": 7.87, "range": "2.47 eV, 39% of their mean size (1.09 eV without RPBE)", "signs": "agree"}, "mean_of_all_copies_eV": {"rev-vdW-DF2": 5.42, "r²SCAN+rVV10": 6.33, "optB88-vdW": 5.29, "RPBE": 7.59}, "in_rev-vdW-DF2": {"copies_by_their_bonds": {"C to 1 Al (×3)": 2}, "bonds_to_the_slab_Å": {"C–Al": "2.05 to 2.10"}, "to_the_nearest_other_copy_Å": "3.66", "mean_bader_charge_e": -1.91, "work_function_eV": 3.59, "largest_move_of_a_slab_atom_Å": 0.34, "structure_Å": "C 4.91 3.08 3.44; C 3.76 2.13 3.18; C 4.11 0.81 2.58; C 5.36 0.26 2.42; C 5.28 -1.20 2.07; C 3.75 -1.51 2.01; C 3.07 -0.12 2.12; C 0.39 5.79 3.45; C 0.09 4.32 3.18; C -1.24 4.00 2.58; C -2.32 4.84 2.42; C -3.56 4.08 2.07; C -3.11 2.59 2.01; C -1.56 2.65 2.12"}}, {"copies": 3, "per_nm²": 2.5, "each_further_copy_eV": {"rev-vdW-DF2": 5.81, "r²SCAN+rVV10": 6.64, "optB88-vdW": 5.67, "RPBE": 8.27, "range": "2.60 eV, 39% of their mean size (0.97 eV without RPBE)", "signs": "agree"}, "mean_of_all_copies_eV": {"rev-vdW-DF2": 5.55, "r²SCAN+rVV10": 6.43, "optB88-vdW": 5.42, "RPBE": 7.82}, "in_rev-vdW-DF2": {"copies_by_their_bonds": {"C to 1 Al (×4)": 2, "C to 1 Al (×2)": 1}, "bonds_to_the_slab_Å": {"C–Al": "2.06 to 2.43"}, "to_the_nearest_other_copy_Å": "3.57 to 3.59", "mean_bader_charge_e": -1.6, "work_function_eV": 3.44, "largest_move_of_a_slab_atom_Å": 0.25, "structure_Å": "C 1.28 6.79 4.48; C 1.28 6.15 3.08; C 2.62 5.57 2.72; C 3.81 6.34 2.39; C 4.89 5.41 2.33; C 4.38 4.10 2.45; C 2.97 4.23 2.74; C 8.80 -0.03 3.57; C 9.92 0.86 3.07; C 9.51 2.18 2.49; C 10.49 3.17 2.07; C 9.73 4.52 1.94; C 8.21 4.13 2.01; C 8.22 2.65 2.28; C -4.01 7.61 3.64; C -3.87 9.02 3.09; C -2.53 9.36 2.50; C -2.19 10.71 2.08; C -0.64 10.75 1.93; C -0.20 9.24 2.01; C -1.47 8.49 2.32"}}, {"copies": 4, "per_nm²": 3.3, "each_further_copy_eV": {"rev-vdW-DF2": 7.0, "r²SCAN+rVV10": 7.94, "optB88-vdW": 6.72, "RPBE": 8.75, "range": "2.03 eV, 27% of their mean size (1.22 eV without RPBE)", "signs": "agree"}, "mean_of_all_copies_eV": {"rev-vdW-DF2": 5.91, "r²SCAN+rVV10": 6.81, "optB88-vdW": 5.74, "RPBE": 8.05}, "in_rev-vdW-DF2": {"copies_by_their_bonds": {"C to 1 Al": 2, "C to 1 Al (×3)": 1, "C to 1 Al (×2)": 1}, "bonds_to_the_slab_Å": {"C–Al": "2.03 to 2.24"}, "to_the_nearest_other_copy_Å": "3.19", "mean_bader_charge_e": -1.03, "work_function_eV": 3.72, "largest_move_of_a_slab_atom_Å": 0.43, "structure_Å": "C 6.26 5.91 6.60; C 5.83 6.21 5.16; C 6.51 5.34 4.15; C 7.34 5.72 3.12; C 7.75 4.54 2.34; C 7.13 3.41 3.05; C 6.40 3.89 4.11; C -2.82 8.49 5.09; C -3.36 9.26 3.87; C -2.26 9.56 2.89; C -1.65 10.78 2.73; C -0.34 10.66 2.07; C -0.09 9.13 1.97; C -1.51 8.51 2.17; C 8.73 -1.09 4.99; C 8.46 0.01 3.97; C 9.69 0.50 3.26; C 10.75 -0.31 2.78; C 11.73 0.50 2.15; C 11.26 1.88 2.25; C 10.03 1.83 2.97; C 0.13 4.63 4.72; C 0.23 5.26 3.32; C 1.64 5.31 2.80; C 2.58 4.23 2.75; C 3.83 4.73 2.42; C 3.72 6.16 2.21; C 2.33 6.48 2.46"}}, {"copies": 5, "per_nm²": 4.1, "each_further_copy_eV": {"rev-vdW-DF2": 7.38, "r²SCAN+rVV10": 8.27, "optB88-vdW": 7.01, "RPBE": 9.15, "range": "2.14 eV, 27% of their mean size (1.26 eV without RPBE)", "signs": "agree"}, "mean_of_all_copies_eV": {"rev-vdW-DF2": 6.2, "r²SCAN+rVV10": 7.1, "optB88-vdW": 6.0, "RPBE": 8.27}, "in_rev-vdW-DF2": {"copies_by_their_bonds": {"C to 1 Al": 5}, "bonds_to_the_slab_Å": {"C–Al": "2.05"}, "to_the_nearest_other_copy_Å": "3.30 to 3.31", "mean_bader_charge_e": -0.7, "work_function_eV": 4.18, "largest_move_of_a_slab_atom_Å": 0.29, "structure_Å": "C 1.94 6.06 6.45; C 1.50 5.84 5.00; C 2.50 6.34 3.99; C 3.20 7.61 4.06; C 4.12 7.68 3.04; C 4.04 6.44 2.24; C 2.98 5.65 2.90; C 5.38 3.97 6.45; C 4.94 3.76 4.99; C 5.94 4.26 3.99; C 6.64 5.53 4.06; C 7.56 5.60 3.05; C 7.48 4.37 2.24; C 6.43 3.58 2.90; C 3.30 12.25 6.45; C 2.86 12.03 5.00; C 3.85 12.53 3.99; C 4.55 13.80 4.06; C 5.47 13.86 3.04; C 5.39 12.63 2.24; C 4.34 11.84 2.90; C -4.97 10.18 6.45; C -5.41 9.96 5.00; C -4.41 10.46 3.99; C -3.72 11.73 4.06; C -2.80 11.80 3.04; C -2.87 10.57 2.24; C -3.93 9.77 2.90; C -1.52 8.11 6.45; C -1.96 7.89 4.99; C -0.96 8.39 3.99; C -0.27 9.66 4.06; C 0.65 9.73 3.05; C 0.58 8.50 2.24; C -0.48 7.71 2.90"}}], "denser_layers": "With 6 copies PET-MAD's relaxations left no such layer: two copies came within bonding distance (25 starts); a copy rose out of contact with the slab (7 starts). DFT didn't try that count. So the last row is where the search ended, and a real layer may saturate before or after it.", "whether_the_methods_agree_on_further_copies": {"margin_eV": 0.05, "on_each_member's_sign": {"agree": 5, "disagree": 0}, "on_each_pair's_order": {"agree": 10, "disagree": 0}}, "run_times": ["a search for a fragment's layers with the learned potential PET-MAD (202 atoms): 4,665 s on 16 vCPUs (AMD EPYC).", "anneals by molecular dynamics, and relaxations with a learned potential, and not DFT, 5 runs (106 to 170 atoms): 101 to 146 s each on one shared H100.", "relaxations with a learned potential, and not DFT, 5 runs (106 to 170 atoms): 2 to 3 s each on one shared H100.", "rev-vdW-DF2 relaxation of a slab in our DFT code, 23 runs (90 to 170 atoms): 31 to 775 s each on 16 vCPUs (AMD EPYC, Intel Xeon).", "rev-vdW-DF2 single point on a slab in our DFT code, with a search for lower electronic states, 7 runs (90 to 170 atoms): 62 to 774 s each on 16 vCPUs (AMD EPYC, Intel Xeon).", "r²SCAN+rVV10 single point on a slab in our DFT code, with a search for lower electronic states, 6 runs (90 to 170 atoms): 187 to 553 s each on 16 vCPUs (AMD EPYC, Intel Xeon).", "optB88-vdW single point on a slab in our DFT code, with a search for lower electronic states, 6 runs (90 to 170 atoms): 61 to 240 s each on 16 vCPUs (AMD EPYC, Intel Xeon).", "RPBE single point on a slab in our DFT code, with a search for lower electronic states, 6 runs (90 to 170 atoms): 45 to 140 s each on 16 vCPUs (AMD EPYC, Intel Xeon)."]}